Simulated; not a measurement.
{"formula": "BaHfS3", "space_group": "C2/m", "property": "band gap under pressure", "method": {"name": "r²SCAN+rVV10, from cells of slightly less and more volume with the shape and atoms relaxed, at 0 K", "program": "dft", "known_error": "In our tests of r²SCAN on nine mostly stiff crystals without moments, the gap's dE/d ln V was on average 1.0 eV from the measured one and its dE/dP 7 meV per GPa, though a soft crystal's error per GPa can be many times that."}, "notes": ["The slopes leave out spin–orbit coupling, which can change them."], "caution": "The crystal's structure or ground state is in some doubt; see the notes after the results.", "structure": {"cell": {"a": 11.922, "b": 6.859, "c": 6.261, "beta": 100.09}, "sites": [["Ba", "4i", 0.3351, 0, 0.2646], ["Hf", "2a", 0, 0, 0], ["Hf", "2c", 0, 0, 0.5], ["S", "4i", 0.1699, 0, 0.8082], ["S", "8j", 0.0859, 0.2513, 0.2802]], "relaxed_in": "r²SCAN+rVV10", "starting_structure": "a calculated one from the Alexandria database"}, "values": {"gap_slope_with_pressure_meV_per_GPa": -97.2, "gap_slope_with_log_volume_eV": 4.4, "least_direct_gap_slope_with_log_volume_eV": 4.76, "hydrostatic_bulk_modulus_GPa": 45.3}, "ground_state": {"method": "r²SCAN+rVV10", "program": "dft", "energy_above_hull_meV_per_atom": 51, "band_gap_eV": 0.63, "band_gap_with_spin_orbit_eV": 0.59, "magnetic_order": "none"}, "notes_on_the_results": {"notes": ["With 2% less and more volume (steps of 0.02 in ln V), and the shape and atoms relaxed, the pressure changes by +0.95 and −0.86 GPa, which is a bulk modulus of 45.3 GPa. Each 1% of volume changes a by 0.42%, b by 0.36% and c by 0.28%, and the angles too.", "The r²SCAN+rVV10 gap changes by −90 meV when squeezed and by +86 meV when stretched, so dE/d ln V is 4.40 eV and dE/dP is −97.2 meV per GPa.", "The least direct gap changes by −97 meV when squeezed and by +93 meV when stretched, so its dE/d ln V is 4.76 eV and its dE/dP is −105.1 meV per GPa.", "The remaining notes are on the crystal's structure and ground state.", "The crystal lies 51 meV per atom above another structure of this formula, one from the Materials Project in space group Pnma.", "At its size, the gap in r²SCAN+rVV10 is typically 20 to 40% too narrow, by our tests, and can be under half the real one."]}, "run_times": {"this_property": ["r²SCAN+rVV10 relaxation in a fixed cell, 9 runs (10 atoms, 180 k-points): from 9 s (3 steps) to 30 s (4 steps) on 16 vCPUs, summing to 3.0 min.", "r²SCAN+rVV10 single point with band energies, 3 runs (10 atoms, 96 k-points): from 5 s (bands at 46 k-points) to 16 s (bands at 56 k-points) on 16 vCPUs, summing to 31 s.", "Together these used 57 vCPU-minutes."]}}